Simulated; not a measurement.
{"formula": "SrFeCl4", "space_group": "I4_122", "property": "Bader charges", "method": {"name": "r²SCAN+U+rVV10 (U = 2.5 eV on Fe), with Bader's analysis of the density", "program": "our DFT code", "known_error": "In our tests on over 100 crystals, our DFT code's and VASP's mean charges of an element differed by 0.01 e in the median, and by about 0.3 e at most, in perchlorates, where our DFT code's match a calculation with all the electrons."}, "notes": ["A Bader charge is not an oxidation state: in a salt it's usually smaller, and in an alloy it also counts how the atoms share the space.", "Our own script averages the atoms' charges, and gives any maximum of the density on a bond between two like atoms of a non-metal or metalloid to those atoms.", "The remaining notes are on the crystal's structure and ground state.", "In our tests on five chlorides and bromides, the gap in r²SCAN with a U was up to 1.5 eV too narrow.", "r²SCAN+U+rVV10 can choose the wrong magnetic order, or give one to a crystal that really has none.", "With a U, an order of the d orbitals can distort a crystal far more than it really does."], "values": {"mean_charges_e": {"Sr": 1.66, "Fe": 1.34, "Cl": -0.75}, "mean_basin_volumes_Å3": {"Sr": 18.4, "Fe": 13.8, "Cl": 34.5}}, "structure": {"cell": {"a": 9.203, "c": 8.214}, "sites": [["Sr", "4a", 0, 0, 0], ["Fe", "4b", 0, 0, 0.5], ["Cl", "16g", 0.0064, 0.1868, 0.3132]], "relaxed_in": "r²SCAN+U+rVV10 (U = 2.5 eV on Fe)", "starting_structure": "a calculated one from the Alexandria database"}, "ground_state": {"method": "r²SCAN+U+rVV10", "program": "our DFT code", "energy_above_hull_meV_per_atom": 78, "magnetic_order": "antiferromagnetic"}, "notes_on_the_results": {"notes": ["The basins leave out 2% of the cell, where the density is under 0.001 electrons per bohr³.", "The remaining notes are on the crystal's structure and ground state.", "The crystal's relaxation began in space group I4_1/amd with 12 atoms in the primitive cell, and didn't keep that symmetry."]}, "run_times": {"this_property": ["Our DFT code, r²SCAN+U+rVV10 single point with Bader charges (12 atoms, 5×5×5 k-mesh, spin-polarised): 2.0 min on 16 vCPUs (Intel Xeon)."]}}